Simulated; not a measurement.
{"formula": "HfCrGe", "space_group": "I4/mmm", "property": "relaxed structure and formation energy", "method": {"name": "r²SCAN", "program": "dft", "known_error": "On magnetic metals in our tests, it missed measured formation enthalpies by 0.08 eV per atom and volumes by 2% on average. Its competing phases and elements may have used any of our builds. Put on one zero, their energies agreed within 0.13 meV per atom in nine of ten, but about one magnetic run in fifty ended in another state."}, "notes": ["A learned potential took the relaxation's first steps, and DFT finished it. No distortion of lower symmetry was looked for, except any that an order of spins or orbitals brings, so the crystal may be unstable against one.", "The values with spin–orbit coupling rest on a further run, with no atom moved and the spins started along c. All the others leave it out.", "The hull is built from a list of measured and predicted phases of these elements, in the same method. Most of those were relaxed by a learned potential and then loosely by DFT, which in a few left the potential's cell as it was.", "In our tests the cohesive energies of 22 transition metals missed by 0.4 eV per atom on average, and a compound carries its elements' errors in proportion.", "The states at the Fermi level are averaged over about 0.1 eV.", "The formation energy is relative to hcp Hf, antiferromagnetic bcc Cr and diamond Ge.", "r²SCAN puts the magnetic metals Cr, Fe and Co too low in energy beside many of their compounds, so one that has been made can seem unstable, most of all where that element is among its competing phases. In our tests, the formation energies of CoSb, Co₂P, Zr₂Co, HfCo₂, FeGe, FeSi and Cr₃Si lay about 0.1 to 0.2 eV per atom above measured ones, but those of Pt's alloys with Cr or Fe (CrPt₃, FePt, FePt₃ and Fe₃Pt) lay about as far below.", "r²SCAN can give a metal moments that are too large, or that the real one lacks, and can choose the wrong order.", "r²SCAN's large moments on Cr made several metals' volumes over 5% too large in our tests."], "values": {"formation_energy_eV_per_atom": -0.522, "energy_above_hull_meV_per_atom": 0, "cohesive_energy_eV_per_atom": 5.1, "band_gap_eV": 0.0, "states_at_fermi_level_per_eV_per_atom": 0.39, "unenhanced_sommerfeld_coefficient_mJ_per_K2_per_mol_of_atoms": 0.91, "density_g_per_cm3": 9.99, "volume_Å3_per_atom": 16.8, "magnetic_order": "antiferromagnetic", "kind_of_order_is_decided_in_this_method": true, "net_moment_μB_per_formula_unit": 0.0, "formation_energy_with_spin_orbit_eV_per_atom": -0.522, "band_gap_with_spin_orbit_eV": 0.0, "states_at_fermi_level_with_spin_orbit_per_eV_per_atom": 0.39, "dimensions_of_bonding": 3, "is_polar": false, "nearest_neighbours_Å": {"Cr–Ge": 2.62, "Hf–Ge": 2.75}, "neighbours": {"Hf": "5 Ge (4 at 2.75 and 1 at 2.76 Å), 4 Cr at 3.15 Å and 4 Hf at 3.37 Å", "Cr": "4 Ge at 2.62 Å, 4 Cr at 2.66 Å and 4 Hf at 3.15 Å [cuboctahedron]", "Ge": "4 Cr at 2.62 Å and 5 Hf (4 at 2.75 and 1 at 2.76 Å)"}, "shortest_distances_of_other_pairs_Å": {"Ge–Ge": 3.65}, "lowest_mixture_of_other_formulas": [{"formula": "Hf5Ge4", "space_group": "Pnma", "share_of_atoms": 0.5, "formation_energy_eV_per_atom": -0.763, "structure_is_from": "the Materials Project"}, {"formula": "Cr", "share_of_atoms": 0.278}, {"formula": "HfCrGe2", "space_group": "Pbam", "share_of_atoms": 0.222, "formation_energy_eV_per_atom": -0.4, "structure_is_from": "the Materials Project"}], "energy_above_that_mixture_meV_per_atom": -51}, "structure": {"cell": {"a": 3.763, "c": 14.236}, "sites": [["Hf", "4e", 0, 0, 0.1776], ["Cr", "4c", 0, 0.5, 0], ["Ge", "4e", 0, 0, 0.3718]], "relaxed_in": "r²SCAN", "before_relaxation": {"source": "a calculated one from the Alexandria database", "space_group": "I4/mmm", "cell": {"a": 3.754, "c": 13.705}, "sites": [["Hf", "4e", 0, 0, 0.1676], ["Cr", "4c", 0, 0.5, 0], ["Ge", "4e", 0, 0, 0.3742]]}}, "notes_on_the_results": {"notes": ["Another structure of this formula, one built by analogy with a form of HfMnGe, in space group P-62m, lies 40 meV per atom above the crystal.", "The relaxed crystal is itself among the listed phases, one from our own calculations."]}, "run_times": {"relaxation_and_ground_state": ["The learned potential PET-OMat, first guess at the structure, which DFT may not use (6 atoms): 8 s on 4 vCPUs (Intel Xeon).", "r²SCAN single point, 25 runs: from 8 s (6 atoms, 100 k-points, spin-polarised) to 72 s (12 atoms, 200 k-points, spin-polarised, light settings) on 4 vCPUs, summing to 12 min.", "r²SCAN single point, 9 runs (spin-polarised): from 19 s (12 atoms, 200 k-points, light settings) to 1.9 min (24 atoms, 128 k-points, light settings) on 16 vCPUs (Intel Xeon), summing to 9.0 min.", "r²SCAN relaxation, 7 runs (spin-polarised): from 17 s (6 atoms, 400 k-points, 6 steps) to 2.1 min (24 atoms, 98 k-points, 7 steps) on 16 vCPUs (Intel Xeon), summing to 8.2 min.", "r²SCAN single point with band energies (6 atoms, 1,125 k-points, bands at 327 k-points, spin-polarised): 27 s on 16 vCPUs (Intel Xeon).", "r²SCAN single point with density of states (6 atoms, 243 k-points, 1,944-point k-mesh for the density of states, spin-polarised): 16 s on 16 vCPUs (Intel Xeon).", "r²SCAN+SOC single point with density of states (6 atoms, 243 k-points, 1,944-point k-mesh for the density of states): 35 s on 16 vCPUs (Intel Xeon).", "Together these used 5.7 vCPU-hours."]}}